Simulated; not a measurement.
{"formula": "MgZnAl3", "space_group": "P2_1/m", "property": "optical response and colour of a metal", "method": {"name": "r²SCAN", "program": "dft", "known_error": "In our tests on 21 metals, its reflectance near 633 nm missed the measured one by 4 percentage points in the median, but by 19 to 28 in copper, TiN and AuAl₂, and in an earlier test by 38 in VN."}, "notes": ["The spectrum is that of independent particles, without local fields or spin–orbit coupling. The free electrons' damping isn't calculated, but taken as 0.1 eV. The transitions between bands are smeared by 0.1 eV, and their lifetimes, which would smooth peaks and dips, are left out.", "A reflectance is a flat surface's at normal incidence, and the colour is that of its mirror reflection in daylight. They and ε are means over polarisations. The film is free-standing and has that mean ε, and the sunlight is AM1.5G. The sphere is far smaller than the wavelength, and a value for a range is a mean over photon energy.", "The lowest plasmon is taken as the first energy at which ε₁ rises through zero with an ε₂ under 2, or under 5 if that zero is sharp. The strongest peak of energy loss can lie far higher. Over 8 eV ε₁ often grazes zero, so the plasmon can be many eV wide, and another zero could have counted. Its energy hasn't been tested against measurement."], "values": {"unscreened_plasma_energy_of_free_electrons_eV": 7.34, "least_unscreened_plasma_energy_over_polarisations_eV": 6.76, "polarisation_of_plasmon_and_onset": "in the direction in which the crystal conducts best", "lowest_plasmon_eV": 14.12, "interband_onset_eV": null, "reflectance_percent": {"450 nm": 86, "550 nm": 85, "633 nm": 84, "650 nm": 84}, "permittivity_at_633_nm": {"ε1": -41, "ε2": 31}, "interband_ε2": {"0.5 eV": 181, "0.75 eV": 119, "1 eV": 82, "1.25 eV": 65, "1.5 eV": 52, "2 eV": 29, "3 eV": 8.4, "5 eV": 1.6}, "plasmonic_quality_−ε1/ε2_at_633_nm": 1.3, "colour_CIELAB": {"L*": 94, "a*": 0, "b*": -1, "C*": 1}, "sunlight_absorbed_by_an_opaque_piece_percent": 15, "daylight_through_a_10_nm_film_percent": 10, "width_of_hyperbolic_range_eV": 0.0, "absorption_of_a_small_sphere_in_water_um2_per_um3": {"400 to 700 nm": 4.4, "700 to 1350 nm": 1.4}, "mean_interband_ε2_from_800_to_2500_nm": 93}, "structure": {"cell": {"a": 5.156, "b": 5.466, "c": 6.382, "beta": 103.67}, "sites": [["Mg", "2e", 0.1545, 0.25, 0.187], ["Zn", "2e", 0.9011, 0.25, 0.7263], ["Al", "2e", 0.5955, 0.25, 0.984], ["Al", "4f", 0.2979, 0.0003, 0.6255]], "relaxed_in": "r²SCAN", "starting_structure": "a calculated one from the Alexandria database"}, "ground_state": {"method": "r²SCAN", "program": "dft", "energy_above_hull_meV_per_atom": 106, "magnetic_order": "none"}, "notes_on_the_results": {"notes": ["The free electrons' plasma energy is 7.34 eV (7.6 along b, 7.6 at 25° from a and 6.8 at 11° from c). The plasmon is given for light polarised in the direction in which the crystal conducts best. With the transitions between bands, the lowest plasmon lies at 14.12 eV, where that polarisation's ε₁ rises through zero and ε₂, with the free electrons' part, is 0.17.", "For light polarised in the direction in which the crystal conducts best, the ε₂ of the transitions between bands is already over 1 at 0.3 eV, the lowest energy that is looked at, so no onset is given. A clear window, in which it stays under 1 just above the plasmon, is looked for only where the plasmon lies under 5 eV.", "At 633 nm, depending on the polarisation, the reflectance runs from 81 to 87%, a contrast of 6 points.", "The absorption of a small sphere of it in water has no strong, clear peak between 0.5 and 5 eV, but rises to 50 μm² per μm³ by 5 eV. The sphere's plasmon needs ε₁ near −3.5 and a small ε₂."]}, "run_times": {"this_property": ["r²SCAN single point with independent-particle optics (10 atoms, 336 k-points, 168-point k-mesh for the optics, 85 bands, k·p interpolation between the k-points): 94 s on 4 vCPUs (Intel Xeon)."]}}